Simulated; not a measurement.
{"material": "amorphous Al₀.₆Ta₀.₄O₁.₁₆N₀.₅ on Si", "family": "amorphous insulators on silicon, germanium and other cubic channels", "design": {"channel": "Si", "host": "Al", "guest": "Ta", "share": 0.4, "nitrogen": 0.3}, "what": "one periodic stack of amorphous Al₀.₆Ta₀.₄O₁.₁₆N₀.₅ and Si(001), with two interfaces", "formula": "Al29Ta19N28O65Si88", "method": "A stack is periodic, with two abrupt interfaces on Si(001), and has no native oxide, interlayer, hydrogen or fixed charge. The insulator has just enough extra anions to take the electrons of the faces' cut bonds. The insulator was melted and quenched between the faces by the learned potential PET-MAD, with every mass set to 25 u, under restraints that keep the channel whole, its back bonds free of anions, the anions apart and the film unpolarised. Then r²SCAN relaxed it for up to about eight steps at one k-point, with the channel's inner planes held, and lined up the two sides by the potentials at their atoms. The insulator's edges are medians over 6 cells of the glass alone, which PET-MAD quenched and r²SCAN relaxed. They are from PBE0 with 1/ε∞ of exact exchange, in one snapshot of PET-MAD's zero-point and 300 K vibrations. The channel's edges are HSE06's at r²SCAN's lattice, with the valence edge raised as spin–orbit coupling raises r²SCAN's. The code is our DFT code, but for the channel's lattice and spin–orbit shift and the glass's ε∞, which are VASP's.", "check_against_measurements": {"summary": "This method failed its check, against internal photoemission from one group on 12 channels and photoemission from seven groups on silicon. Between channels, a change in the insulator's conduction edge over the channel's valence edge was 0.68 eV off (root mean square), where 0.5 was allowed and predicting no change gives 0.70. A change of insulator was 0.69 eV off for electrons, against 0.64, and 0.87 for holes, against 0.92. Without silica, both were about twice as far off as predicting no change. Against internal photoemission, the conduction edges of insulators other than silica lay 0.5 eV too low on silicon, on average, and 0.5 eV too high on germanium. Barriers for holes were 0.7 eV too high on average, and Al₂O₃'s and HfO₂'s on silicon 0.9 to 2.3 eV too high. Nine of the alloy channels weren't compared, SiGe among them. The channel's gap, which the barrier for electrons subtracts, is unchecked, as are the density, the permittivity and the bonds.", "properties": {}}, "caveats": ["The potential feels no long-range field, and it sets where the ions near the interface end up, and so the interface's dipole. Melting eight pairs again in r²SCAN moved their mean barriers by up to 0.7 eV, and the standard errors leave that out.", "A stack has a gap if r²SCAN gives it over 0.3 eV at its one k-point. The others are averaged in, and the mean is unsound if they are the majority.", "By our own rule, a cell is partly crystallised if its cations' strongest Bragg peak is over half a perfect crystal's. Glassy ones have 0.15 to 0.4 of it, and some lie between.", "The hybrid's gaps of these glasses can miss those of real films by about 2 eV either way. Silica's is 9.9 eV against a measured 8.9 (Afanas'ev and Stesmans, 2000)."], "why_null": "On silicon, melts by this potential put the conduction edges of Al₂O₃, AlN and ZrO₂ 0.9 to 1.7 eV below those from internal photoemission, so such melts' barriers are left null where the cations are mostly Al or mostly Zr.", "against_photoemission": "This very pair wasn't compared. In the check's Al₂O₃ on Si, the insulator's conduction edge over the channel's valence edge is 1.37 eV below the median of 4 series of measurements (whose values span 0.6 eV), and the barrier for holes is 1.87 eV above the median of 6 series of measurements (whose values span 1.0 eV). Nitrogen moves the valence edge, and this design may miss by another amount.", "this_stack": {"electron_barrier_ev": null, "hole_barrier_ev": null, "r2scan_gap_at_one_k_point_ev": 0.353}, "mean_of_all_stacks": {"electron_barrier_ev": null, "hole_barrier_ev": null, "percent_with_a_gap": 60.0}, "partly_crystallised": false, "strongest_bragg_peak_of_the_cations": 0.182, "mean_atom_of_the_channel_faces": {"bonds_to_insulator_anions": 2.0, "bonds_to_insulator_cations": 0.188, "bonds_along_the_face": 0.0, "share_with_under_four_bonds": 0.0}, "largest_force_left_ev_angstrom": 0.105, "quench_ps": 14.1, "structure_from_learned_potential": {"lattice_angstrom": [[10.88, 0.0, 0.0], [0.0, 10.88, 0.0], [0.0, 0.0, 31.6]], "sites_fractional": [["Si", 0.9639, 0.981, 0.4316], ["Si", 0.2583, 0.2625, 0.4299], ["Si", 0.9801, 0.4722, 0.4311], ["Si", 0.2598, 0.7754, 0.4353], ["Si", 0.463, 0.9702, 0.4359], ["Si", 0.7532, 0.283, 0.4293], ["Si", 0.4666, 0.4787, 0.4316], ["Si", 0.7779, 0.7565, 0.4334], ["Si", 0.1184, 0.3682, 0.3864], ["Si", 0.3694, 0.1163, 0.3895], ["Si", 0.1168, 0.8769, 0.3902], ["Si", 0.3625, 0.6264, 0.3906], ["Si", 0.613, 0.3833, 0.3861], ["Si", 0.8574, 0.1248, 0.3891], ["Si", 0.619, 0.8657, 0.3939], ["Si", 0.8813, 0.622, 0.3875], ["Si", 0.9929, 0.2421, 0.3449], ["Si", 0.2446, 0.9971, 0.3453], ["Si", 0.0018, 0.7488, 0.3447], ["Si", 0.2445, 0.4991, 0.3452], ["Si", 0.4959, 0.2451, 0.3454], ["Si", 0.7388, 0.9942, 0.3465], ["Si", 0.4965, 0.7462, 0.347], ["Si", 0.7485, 0.5021, 0.3447], ["Si", 0.125, 0.125, 0.3013], ["Si", 0.375, 0.375, 0.3013], ["Si", 0.125, 0.625, 0.3013], ["Si", 0.375, 0.875, 0.3013], ["Si", 0.625, 0.125, 0.3013], ["Si", 0.875, 0.375, 0.3013], ["Si", 0.625, 0.625, 0.3013], ["Si", 0.875, 0.875, 0.3013], ["Si", 0.0, 0.0, 0.2582], ["Si", 0.25, 0.25, 0.2582], ["Si", 0.0, 0.5, 0.2582], ["Si", 0.25, 0.75, 0.2582], ["Si", 0.5, 0.0, 0.2582], ["Si", 0.75, 0.25, 0.2582], ["Si", 0.5, 0.5, 0.2582], ["Si", 0.75, 0.75, 0.2582], ["Si", 0.125, 0.375, 0.2152], ["Si", 0.375, 0.125, 0.2152], ["Si", 0.125, 0.875, 0.2152], ["Si", 0.375, 0.625, 0.2152], ["Si", 0.625, 0.375, 0.2152], ["Si", 0.875, 0.125, 0.2152], ["Si", 0.625, 0.875, 0.2152], ["Si", 0.875, 0.625, 0.2152], ["Si", 0.0, 0.25, 0.1721], ["Si", 0.25, 0.0, 0.1721], ["Si", 0.0, 0.75, 0.1721], ["Si", 0.25, 0.5, 0.1721], ["Si", 0.5, 0.25, 0.1721], ["Si", 0.75, 0.0, 0.1721], ["Si", 0.5, 0.75, 0.1721], ["Si", 0.75, 0.5, 0.1721], ["Si", 0.125, 0.125, 0.1291], ["Si", 0.375, 0.375, 0.1291], ["Si", 0.125, 0.625, 0.1291], ["Si", 0.375, 0.875, 0.1291], ["Si", 0.625, 0.125, 0.1291], ["Si", 0.875, 0.375, 0.1291], ["Si", 0.625, 0.625, 0.1291], ["Si", 0.875, 0.875, 0.1291], ["Si", 0.9996, 0.0018, 0.0859], ["Si", 0.2511, 0.2452, 0.0882], ["Si", 0.005, 0.4987, 0.0842], ["Si", 0.2515, 0.7442, 0.0851], ["Si", 0.5163, 0.9896, 0.0888], ["Si", 0.7538, 0.2446, 0.0844], ["Si", 0.5, 0.5051, 0.0856], ["Si", 0.7565, 0.7421, 0.083], ["Si", 0.1317, 0.3657, 0.043], ["Si", 0.3892, 0.1191, 0.0528], ["Si", 0.1285, 0.8786, 0.0454], ["Si", 0.3735, 0.6205, 0.0387], ["Si", 0.6355, 0.3854, 0.0452], ["Si", 0.8778, 0.1161, 0.0381], ["Si", 0.6295, 0.8677, 0.0404], ["Si", 0.8929, 0.627, 0.0368], ["Si", 0.9945, 0.2599, 0.9979], ["Si", 0.2882, 0.9788, 0.01], ["Si", 0.013, 0.7757, 0.9939], ["Si", 0.2717, 0.4622, 0.9969], ["Si", 0.4846, 0.2701, 0.0123], ["Si", 0.7789, 0.9623, 0.9951], ["Si", 0.4765, 0.7714, 0.9973], ["Si", 0.7854, 0.4722, 0.9979], ["Al", 0.9251, 0.4468, 0.8487], ["N", 0.5932, 0.1467, 0.7823], ["O", 0.2032, 0.4849, 0.9512], ["O", 0.361, 0.1652, 0.6297], ["O", 0.2289, 0.3546, 0.68], ["Ta", 0.4311, 0.7097, 0.6721], ["O", 0.5195, 0.8249, 0.7382], ["N", 0.6149, 0.6449, 0.8013], ["Al", 0.9694, 0.1008, 0.7156], ["O", 0.7358, 0.5032, 0.9509], ["Al", 0.7802, 0.0371, 0.5839], ["O", 0.8334, 0.6391, 0.7414], ["Al", 0.5352, 0.6912, 0.904], ["O", 0.5978, 0.4552, 0.6337], ["O", 0.5652, 0.5685, 0.5578], ["O", 0.0103, 0.4333, 0.726], ["O", 0.5734, 0.0445, 0.6993], ["N", 0.2325, 0.9632, 0.9042], ["O", 0.3079, 0.403, 0.5997], ["N", 0.8671, 0.3777, 0.4487], ["Al", 0.8359, 0.3359, 0.5037], ["Ta", 0.2485, 0.1179, 0.9217], ["Al", 0.6121, 0.4937, 0.8293], ["Al", 0.2956, 0.6291, 0.8562], ["O", 0.5611, 0.7463, 0.6234], ["O", 0.0589, 0.6449, 0.5528], ["O", 0.8921, 0.8663, 0.9806], ["N", 0.3562, 0.8794, 0.4603], ["O", 0.7701, 0.4536, 0.5354], ["O", 0.1806, 0.2064, 0.5614], ["O", 0.5608, 0.189, 0.9781], ["N", 0.7108, 0.0021, 0.9472], ["N", 0.2701, 0.937, 0.7557], ["N", 0.7951, 0.0912, 0.6381], ["O", 0.0044, 0.9628, 0.6897], ["Ta", 0.0686, 0.1122, 0.5274], ["N", 0.3599, 0.8674, 0.9794], ["O", 0.8125, 0.0784, 0.7285], ["Al", 0.7244, 0.7579, 0.8261], ["O", 0.54, 0.3337, 0.832], ["Ta", 0.5242, 0.8383, 0.5689], ["O", 0.1754, 0.0142, 0.6235], ["N", 0.677, 0.272, 0.8975], ["N", 0.4269, 0.9775, 0.5708], ["O", 0.8097, 0.1477, 0.8137], ["O", 0.0891, 0.5567, 0.6372], ["Al", 0.9483, 0.1284, 0.8425], ["O", 0.65, 0.7858, 0.8779], ["N", 0.3389, 0.668, 0.7222], ["O", 0.9481, 0.0404, 0.5722], ["O", 0.3582, 0.1461, 0.7253], ["Ta", 0.2048, 0.0985, 0.7789], ["N", 0.582, 0.6193, 0.7044], ["O", 0.9982, 0.4755, 0.9014], ["N", 0.3489, 0.6044, 0.6327], ["O", 0.201, 0.7315, 0.4835], ["O", 0.9024, 0.0174, 0.8796], ["Ta", 0.7112, 0.7589, 0.734], ["O", 0.0875, 0.6835, 0.7378], ["O", 0.8707, 0.8701, 0.4472], ["O", 0.2407, 0.0964, 0.9805], ["N", 0.4148, 0.1795, 0.9017], ["Al", 0.3359, 0.9988, 0.6191], ["O", 0.8887, 0.3645, 0.9894], ["N", 0.3696, 0.3651, 0.449], ["O", 0.2041, 0.2339, 0.4798], ["Ta", 0.5905, 0.1411, 0.9212], ["O", 0.6733, 0.1187, 0.5535], ["Ta", 0.6087, 0.4347, 0.6929], ["Al", 0.6125, 0.6403, 0.5019], ["Al", 0.8379, 0.2528, 0.6519], ["O", 0.9475, 0.2414, 0.5249], ["Al", 0.3187, 0.249, 0.583], ["O", 0.1406, 0.6429, 0.8729], ["N", 0.3589, 0.7333, 0.5537], ["O", 0.7448, 0.6726, 0.4741], ["Al", 0.9775, 0.5686, 0.7503], ["Ta", 0.0113, 0.0237, 0.6349], ["N", 0.8138, 0.6384, 0.6098], ["Ta", 0.9935, 0.6686, 0.6059], ["Ta", 0.2193, 0.7618, 0.7632], ["N", 0.688, 0.2543, 0.4802], ["O", 0.1755, 0.9674, 0.5305], ["O", 0.7645, 0.4604, 0.8514], ["O", 0.122, 0.7904, 0.8111], ["Ta", 0.7268, 0.4911, 0.5909], ["O", 0.055, 0.5183, 0.4728], ["O", 0.0144, 0.0498, 0.4734], ["O", 0.0906, 0.0782, 0.822], ["Al", 0.7344, 0.0438, 0.7764], ["Al", 0.0565, 0.3229, 0.9047], ["O", 0.5496, 0.7107, 0.9579], ["O", 0.995, 0.8314, 0.6202], ["Ta", 0.3887, 0.573, 0.5711], ["Al", 0.2325, 0.4813, 0.6422], ["Al", 0.663, 0.197, 0.8385], ["O", 0.338, 0.6661, 0.8031], ["O", 0.9659, 0.2872, 0.8587], ["Al", 0.1045, 0.5885, 0.9249], ["N", 0.0956, 0.1802, 0.7432], ["O", 0.1986, 0.2662, 0.8845], ["Al", 0.3483, 0.2412, 0.6784], ["Al", 0.2602, 0.8172, 0.9322], ["O", 0.7072, 0.8887, 0.587], ["O", 0.5753, 0.7945, 0.5152], ["Ta", 0.363, 0.302, 0.8576], ["N", 0.3269, 0.2254, 0.8035], ["O", 0.5707, 0.5388, 0.8842], ["N", 0.3797, 0.8919, 0.6648], ["N", 0.1099, 0.7342, 0.9537], ["Al", 0.6907, 0.4391, 0.9044], ["O", 0.7512, 0.3442, 0.6925], ["O", 0.42, 0.2704, 0.5367], ["O", 0.517, 0.5439, 0.4746], ["N", 0.9951, 0.2038, 0.6665], ["O", 0.3686, 0.7171, 0.8971], ["Al", 0.2843, 0.8585, 0.5152], ["Al", 0.0177, 0.6988, 0.8378], ["N", 0.7372, 0.8736, 0.7819], ["Ta", 0.4817, 0.6098, 0.7605], ["O", 0.8201, 0.3653, 0.6123], ["Al", 0.3066, 0.3489, 0.5018], ["Al", 0.0806, 0.3104, 0.7036], ["O", 0.4868, 0.3067, 0.6962], ["Al", 0.724, 0.7793, 0.6293], ["O", 0.9837, 0.5516, 0.8104], ["N", 0.7448, 0.8433, 0.6824], ["O", 0.8713, 0.7512, 0.8515], ["Ta", 0.5688, 0.1739, 0.5124], ["Ta", 0.4306, 0.9603, 0.7173], ["Ta", 0.4736, 0.2558, 0.7648], ["Al", 0.7263, 0.0136, 0.6832], ["O", 0.051, 0.23, 0.9495], ["O", 0.333, 0.4706, 0.8594], ["O", 0.5215, 0.0507, 0.4763], ["N", 0.6412, 0.0433, 0.8682], ["O", 0.3821, 0.3594, 0.9886], ["N", 0.5209, 0.4375, 0.7597], ["Al", 0.143, 0.5971, 0.5077], ["O", 0.2728, 0.4989, 0.5256], ["Ta", 0.7548, 0.9374, 0.8929]]}, "structure_after_r2scan": {"lattice_angstrom": [[10.88, 0.0, 0.0], [0.0, 10.88, 0.0], [0.0, 0.0, 31.6]], "sites_fractional": [["Si", 0.9661, 0.9842, 0.4296], ["Si", 0.2643, 0.2678, 0.4277], ["Si", 0.9887, 0.4782, 0.4294], ["Si", 0.2639, 0.7811, 0.4332], ["Si", 0.4702, 0.9776, 0.4343], ["Si", 0.7599, 0.2895, 0.428], ["Si", 0.462, 0.4826, 0.434], ["Si", 0.7807, 0.7614, 0.4314], ["Si", 0.1224, 0.3708, 0.3852], ["Si", 0.3743, 0.1208, 0.3886], ["Si", 0.1195, 0.8808, 0.3893], ["Si", 0.3628, 0.6272, 0.3905], ["Si", 0.612, 0.3881, 0.3879], ["Si", 0.8593, 0.1286, 0.3886], ["Si", 0.6214, 0.8691, 0.3932], ["Si", 0.8844, 0.6256, 0.387], ["Si", 0.9952, 0.2442, 0.3443], ["Si", 0.2478, 0.0004, 0.3447], ["Si", 0.0037, 0.7515, 0.3439], ["Si", 0.2469, 0.5007, 0.3441], ["Si", 0.4996, 0.2494, 0.3451], ["Si", 0.7415, 0.996, 0.3458], ["Si", 0.4977, 0.7473, 0.3467], ["Si", 0.7495, 0.5037, 0.3449], ["Si", 0.125, 0.125, 0.3013], ["Si", 0.375, 0.375, 0.3013], ["Si", 0.125, 0.625, 0.3013], ["Si", 0.375, 0.875, 0.3013], ["Si", 0.625, 0.125, 0.3013], ["Si", 0.875, 0.375, 0.3013], ["Si", 0.625, 0.625, 0.3013], ["Si", 0.875, 0.875, 0.3013], ["Si", 0.0, 0.0, 0.2582], ["Si", 0.25, 0.25, 0.2582], ["Si", 0.0, 0.5, 0.2582], ["Si", 0.25, 0.75, 0.2582], ["Si", 0.5, 0.0, 0.2582], ["Si", 0.75, 0.25, 0.2582], ["Si", 0.5, 0.5, 0.2582], ["Si", 0.75, 0.75, 0.2582], ["Si", 0.125, 0.375, 0.2152], ["Si", 0.375, 0.125, 0.2152], ["Si", 0.125, 0.875, 0.2152], ["Si", 0.375, 0.625, 0.2152], ["Si", 0.625, 0.375, 0.2152], ["Si", 0.875, 0.125, 0.2152], ["Si", 0.625, 0.875, 0.2152], ["Si", 0.875, 0.625, 0.2152], ["Si", 0.0, 0.25, 0.1721], ["Si", 0.25, 0.0, 0.1721], ["Si", 0.0, 0.75, 0.1721], ["Si", 0.25, 0.5, 0.1721], ["Si", 0.5, 0.25, 0.1721], ["Si", 0.75, 0.0, 0.1721], ["Si", 0.5, 0.75, 0.1721], ["Si", 0.75, 0.5, 0.1721], ["Si", 0.125, 0.125, 0.1291], ["Si", 0.375, 0.375, 0.1291], ["Si", 0.125, 0.625, 0.1291], ["Si", 0.375, 0.875, 0.1291], ["Si", 0.625, 0.125, 0.1291], ["Si", 0.875, 0.375, 0.1291], ["Si", 0.625, 0.625, 0.1291], ["Si", 0.875, 0.875, 0.1291], ["Si", 0.9988, 0.003, 0.0858], ["Si", 0.2497, 0.2462, 0.088], ["Si", 0.0029, 0.5, 0.0835], ["Si", 0.2499, 0.7454, 0.0846], ["Si", 0.5152, 0.9913, 0.0886], ["Si", 0.7521, 0.247, 0.084], ["Si", 0.4993, 0.5063, 0.085], ["Si", 0.7554, 0.7428, 0.0826], ["Si", 0.1288, 0.3661, 0.0423], ["Si", 0.3887, 0.1218, 0.0525], ["Si", 0.1266, 0.8804, 0.0446], ["Si", 0.3711, 0.6219, 0.0376], ["Si", 0.6345, 0.3877, 0.0437], ["Si", 0.8761, 0.1183, 0.0375], ["Si", 0.6272, 0.8688, 0.0398], ["Si", 0.8906, 0.6281, 0.035], ["Si", 0.9916, 0.2624, 0.9968], ["Si", 0.2871, 0.9813, 0.01], ["Si", 0.009, 0.7816, 0.9925], ["Si", 0.267, 0.4633, 0.9962], ["Si", 0.4808, 0.2744, 0.0116], ["Si", 0.7758, 0.9657, 0.9951], ["Si", 0.4745, 0.7728, 0.9963], ["Si", 0.7837, 0.4738, 0.9953], ["Al", 0.9233, 0.4555, 0.8475], ["N", 0.596, 0.1542, 0.7801], ["O", 0.1963, 0.4868, 0.9501], ["O", 0.3766, 0.182, 0.6303], ["O", 0.2377, 0.3694, 0.6793], ["Ta", 0.4366, 0.7264, 0.6715], ["O", 0.5267, 0.8389, 0.737], ["N", 0.622, 0.6627, 0.7989], ["Al", 0.9795, 0.1121, 0.7134], ["O", 0.7327, 0.5077, 0.9483], ["Al", 0.7948, 0.0473, 0.5826], ["O", 0.8396, 0.6485, 0.739], ["Al", 0.535, 0.6997, 0.9026], ["O", 0.6063, 0.4696, 0.6332], ["O", 0.5759, 0.5827, 0.5563], ["O", 0.0172, 0.4441, 0.7257], ["O", 0.5819, 0.0562, 0.6965], ["N", 0.2245, 0.9714, 0.903], ["O", 0.3307, 0.4181, 0.6019], ["N", 0.8756, 0.3827, 0.4463], ["Al", 0.8477, 0.3444, 0.5017], ["Ta", 0.2383, 0.1245, 0.9223], ["Al", 0.6117, 0.5014, 0.8244], ["Al", 0.2975, 0.6358, 0.8561], ["O", 0.5697, 0.7602, 0.6226], ["O", 0.0654, 0.6567, 0.5509], ["O", 0.8876, 0.8708, 0.9779], ["N", 0.3622, 0.8848, 0.4576], ["O", 0.7874, 0.4644, 0.5342], ["O", 0.2165, 0.2491, 0.5504], ["O", 0.5581, 0.1932, 0.9774], ["N", 0.7051, 0.0092, 0.9475], ["N", 0.2767, 0.9489, 0.7555], ["N", 0.8067, 0.1013, 0.637], ["O", 0.0177, 0.9773, 0.6866], ["Ta", 0.0911, 0.1307, 0.519], ["N", 0.3589, 0.8719, 0.9784], ["O", 0.8225, 0.089, 0.7273], ["Al", 0.7263, 0.7732, 0.8259], ["O", 0.535, 0.3321, 0.8315], ["Ta", 0.5389, 0.8534, 0.5681], ["O", 0.1887, 0.0411, 0.6192], ["N", 0.6687, 0.2784, 0.8964], ["N", 0.4444, 0.9928, 0.5721], ["O", 0.809, 0.1598, 0.8136], ["O", 0.1004, 0.5687, 0.6355], ["Al", 0.9466, 0.1394, 0.8429], ["O", 0.6497, 0.7957, 0.8769], ["N", 0.3453, 0.6828, 0.7212], ["O", 0.9611, 0.0566, 0.5714], ["O", 0.3689, 0.1598, 0.7249], ["Ta", 0.2069, 0.109, 0.7787], ["N", 0.5874, 0.6319, 0.7041], ["O", 0.9941, 0.4867, 0.8999], ["N", 0.3551, 0.626, 0.631], ["O", 0.2047, 0.7398, 0.482], ["O", 0.9015, 0.0307, 0.8803], ["Ta", 0.7196, 0.7711, 0.7335], ["O", 0.0942, 0.6929, 0.737], ["O", 0.8732, 0.8749, 0.4461], ["O", 0.2384, 0.0986, 0.9803], ["N", 0.4093, 0.1833, 0.901], ["Al", 0.3495, 0.016, 0.6193], ["O", 0.8877, 0.3665, 0.9844], ["N", 0.3643, 0.3691, 0.4528], ["O", 0.1999, 0.2249, 0.4751], ["Ta", 0.5845, 0.1465, 0.9211], ["O", 0.6865, 0.1265, 0.5526], ["Ta", 0.6179, 0.4504, 0.6912], ["Al", 0.6133, 0.6546, 0.4998], ["Al", 0.8455, 0.2646, 0.6505], ["O", 0.966, 0.2544, 0.5227], ["Al", 0.3447, 0.2674, 0.5832], ["O", 0.1419, 0.6491, 0.8715], ["N", 0.3688, 0.7476, 0.5509], ["O", 0.7467, 0.6779, 0.4722], ["Al", 0.9833, 0.5792, 0.7501], ["Ta", 0.0242, 0.0427, 0.6319], ["N", 0.8243, 0.6497, 0.6081], ["Ta", 0.0054, 0.6817, 0.6044], ["Ta", 0.2232, 0.7733, 0.7635], ["N", 0.7002, 0.2621, 0.4798], ["O", 0.1953, 0.9877, 0.5279], ["O", 0.7614, 0.4617, 0.8473], ["O", 0.1222, 0.8022, 0.81], ["Ta", 0.7361, 0.5046, 0.5881], ["O", 0.0651, 0.5208, 0.4716], ["O", 0.0166, 0.0514, 0.473], ["O", 0.0845, 0.0884, 0.8188], ["Al", 0.7412, 0.0573, 0.7752], ["Al", 0.0549, 0.3347, 0.905], ["O", 0.5482, 0.7147, 0.9563], ["O", 0.0111, 0.845, 0.6176], ["Ta", 0.3966, 0.5882, 0.569], ["Al", 0.2449, 0.4974, 0.6418], ["Al", 0.6607, 0.203, 0.8392], ["O", 0.339, 0.6766, 0.8025], ["O", 0.9662, 0.2975, 0.8582], ["Al", 0.1021, 0.5961, 0.9241], ["N", 0.1075, 0.1908, 0.74], ["O", 0.195, 0.2756, 0.8831], ["Al", 0.3582, 0.2579, 0.6791], ["Al", 0.2557, 0.8264, 0.9318], ["O", 0.722, 0.8983, 0.5861], ["O", 0.5839, 0.8105, 0.5137], ["Ta", 0.359, 0.3077, 0.8584], ["N", 0.3276, 0.2317, 0.8031], ["O", 0.5707, 0.5498, 0.8795], ["N", 0.3851, 0.9083, 0.665], ["N", 0.1053, 0.7427, 0.9513], ["Al", 0.685, 0.4454, 0.9016], ["O", 0.7577, 0.3563, 0.6914], ["O", 0.445, 0.2842, 0.5372], ["O", 0.5135, 0.5565, 0.4752], ["N", 0.0042, 0.2191, 0.6646], ["O", 0.3689, 0.727, 0.8956], ["Al", 0.2908, 0.865, 0.5118], ["Al", 0.0198, 0.7096, 0.8377], ["N", 0.7437, 0.8867, 0.7802], ["Ta", 0.4873, 0.6254, 0.7607], ["O", 0.8233, 0.3758, 0.6109], ["Al", 0.2965, 0.3414, 0.5063], ["Al", 0.0893, 0.3238, 0.7024], ["O", 0.4892, 0.3325, 0.6992], ["Al", 0.7339, 0.7884, 0.6283], ["O", 0.9833, 0.5626, 0.8095], ["N", 0.7512, 0.8534, 0.6815], ["O", 0.8733, 0.7639, 0.8503], ["Ta", 0.581, 0.1814, 0.5115], ["Ta", 0.439, 0.9767, 0.7174], ["Ta", 0.4788, 0.2689, 0.767], ["Al", 0.736, 0.0246, 0.6821], ["O", 0.0531, 0.2323, 0.9479], ["O", 0.3339, 0.4775, 0.8579], ["O", 0.5272, 0.0613, 0.4748], ["N", 0.6408, 0.0493, 0.8674], ["O", 0.3779, 0.3611, 0.9864], ["N", 0.5307, 0.4539, 0.7661], ["Al", 0.1495, 0.604, 0.5064], ["O", 0.2775, 0.5096, 0.5271], ["Ta", 0.7548, 0.9479, 0.8938]]}, "definitions": "The barrier for holes is the channel's valence edge less the insulator's, and that for electrons is the insulator's conduction edge less the channel's. By our own rule, the glass's valence edge passes over one filled level for every 20 anions, which in oxides usually puts it 0.2 to 0.7 eV under the highest, and with nitrogen can put it further. Its conduction edge passes over up to as many empty levels that are spread over fewer than ten atoms.", "run_times": ["r²SCAN and HSE06 on the channel's crystal in our DFT code (8 atoms): 26 s on 16 vCPUs (Intel Xeon).", "melt, quench and vibrations of the glass with PET-MAD, 6 runs (114 atoms): 4,423 to 4,719 s each on 4 vCPUs (AMD EPYC).", "r²SCAN relaxation of the glass in our DFT code, 6 runs (114 atoms): 211 to 469 s each on 16 vCPUs (AMD EPYC, Intel Xeon).", "levels of the glass in our DFT code, once with HSE06 and twice with dielectric-dependent PBE0, 6 runs (114 atoms): 229 to 441 s each on 16 vCPUs (AMD EPYC, Intel Xeon).", "melt and quench of the insulator on the channel with PET-MAD, 10 runs (229 atoms): 650 to 1,356 s each on 16 vCPUs (AMD EPYC, Intel Xeon).", "r²SCAN relaxation of the stack in our DFT code, 10 runs (229 atoms): 103 to 203 s each on 16 vCPUs (AMD EPYC, Intel Xeon)."]}